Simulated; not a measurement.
{"formula": "Sr3Ca5Mn7TiO24", "space_group": "Cm", "property": "magnetic ordering temperature, exchange couplings and magnons", "method": {"name": "r²SCAN linear response, with a classical Monte Carlo", "program": "The DFT code and UppASD 6.0.2"}, "notes": ["These values belong to the calculated collinear order, which may well not be the real one, and another order would have others.", "The spins are turned slightly, with all the electrons free to relax, and the energy is mapped on E = −Σ J e·e over pairs of unit vectors, so a positive J favours parallel spins.", "The response leaves out the U with which the crystal was relaxed.", "The model leaves out anisotropy, which can hold a collinear order against a small gain.", "The Curie–Weiss temperature is much rougher than an ordering temperature, and can have the wrong sign where couplings compete.", "A coupling's neighbours are the number of such pairs that an atom of its first site has, on average.", "With the same couplings, quantum spins S would have mean-field and Curie–Weiss temperatures (S + 1)/S times as large as these classical ones.", "An element's sites are numbered as they come in the structure.", "The remaining notes are on the crystal's structure and ground state.", "In our tests on oxides, the gap in r²SCAN with a U missed measured ones by 0.5 eV on average, and was about as often too wide as too narrow.", "r²SCAN+U can choose the wrong magnetic order, or give one to a crystal that really has none."], "caution": "Some of these results are doubtful; see the notes after them.", "values": {"curie_temperature_K": null, "mean_field_temperature_K": null, "curie_weiss_temperature_K": -251, "model_keeps_the_order": false, "magnon_bandwidth_meV": null, "mean_spins_with_what_they_induce_μB": {"Mn1": 2.91, "Mn2": 2.92, "Mn3": 2.94, "Mn4": 2.94, "Mn5": 2.91}, "chief_couplings": [{"pair": "Mn1–Mn2", "distance_Å": 3.7, "neighbours": 1, "spins": "opposed", "J_meV": -6.4}, {"pair": "Mn1–Mn2", "distance_Å": 3.81, "neighbours": 1, "spins": "opposed", "J_meV": -8.7}, {"pair": "Mn4–Mn5", "distance_Å": 3.7, "neighbours": 1, "spins": "opposed", "J_meV": -6.2}, {"pair": "Mn4–Mn5", "distance_Å": 3.81, "neighbours": 1, "spins": "opposed", "J_meV": -8.5}, {"pair": "Mn2–Mn5", "distance_Å": 3.75, "neighbours": 2, "spins": "opposed", "J_meV": -9.9}, {"pair": "Mn2–Mn5", "distance_Å": 3.8, "neighbours": 2, "spins": "opposed", "J_meV": -12.2}, {"pair": "Mn3–Mn5", "distance_Å": 3.75, "neighbours": 2, "spins": "opposed", "J_meV": -6.9}, {"pair": "Mn3–Mn5", "distance_Å": 3.8, "neighbours": 2, "spins": "opposed", "J_meV": -11.9}, {"pair": "Mn1–Mn4", "distance_Å": 3.77, "neighbours": 4, "spins": "opposed", "J_meV": -14.0}]}, "structure": {"cell": {"a": 10.671, "b": 10.68, "c": 7.515, "beta": 90.01}, "sites": [["Sr", "2a", 0, 0, 0], ["Sr", "4b", 0.2471, 0.2486, -0.0029], ["Ca", "2a", -0.0008, 0, 0.5188], ["Ca", "2a", 0.4953, 0, 0.5019], ["Ca", "2a", 0.4943, 0, 1.0194], ["Ca", "4b", 0.2481, 0.2475, 0.5001], ["Mn", "2a", 0.2464, 0, 0.2543], ["Mn", "2a", 0.2489, 0, 0.7468], ["Mn", "2a", 0.7456, 0, 0.7475], ["Mn", "4b", 0.4971, 0.2502, 0.2542], ["Mn", "4b", 0.4971, 0.2483, 0.7466], ["Ti", "2a", 0.7485, 0, 0.2552], ["O", "2a", 0.2195, 0, 0.4989], ["O", "2a", 0.273, 0, -0.0019], ["O", "2a", 0.7155, 0, 0.9939], ["O", "2a", 0.7779, 0, 0.5035], ["O", "4b", 0.1192, 0.3731, 0.2846], ["O", "4b", 0.123, 0.3732, 0.7057], ["O", "4b", 0.1238, 0.1267, 0.2305], ["O", "4b", 0.1224, 0.1253, 0.7658], ["O", "4b", 0.3719, 0.3745, 0.7753], ["O", "4b", 0.3723, 0.3715, 0.2241], ["O", "4b", 0.3726, 0.1237, 0.2804], ["O", "4b", 0.3713, 0.1252, 0.7146], ["O", "4b", 0.5005, 0.22, -0.0025], ["O", "4b", 0.4896, 0.2809, 0.499]], "relaxed_in": "r²SCAN+U (U = 1.7 eV on Mn and 1.4 eV on Ti)", "starting_structure": "a calculated one from the Materials Project"}, "ground_state": {"method": "r²SCAN+U", "program": "dft", "energy_above_hull_meV_per_atom": 38, "magnetic_order": "ferrimagnetic", "kind_of_order_is_decided_in_this_method": false}, "notes_on_the_results": {"notes": ["In this calculation it is an insulator.", "All of one atom's couplings add up to: Mn1 +62.3, Mn2 +45.7, Mn3 +19.0, Mn4 +21.8, Mn5 +47.8 meV. In such a sum each counts as positive where it favours this order. The model fades them out between 7 and 14 Å, and each sum is of the faded ones, though the chief couplings are given whole. Couplings that aren't listed change these sums markedly. In the model, parallel spins lie 51 meV per spin above this order, with the structure held.", "Cooled in UppASD, the model ends in a spiral or canted state, 0.44 meV per spin below this order. That gain is 2.3% of the cooled state's energy. In that state the Mn4–Mn5 pairs at 3.70 Å that are opposed in this order have a mean cosine of −0.02, and the Mn3–Mn4 pairs at 5.30 Å that are parallel in this order have a mean cosine of −0.43.", "In a classical Monte Carlo (UppASD) the cooled state orders at 74 K, against 163 K in mean field. Since that state isn't the collinear order that was calculated, neither of its temperatures is given as a value. Couplings from small turns may not hold so far from the calculated order, so they suggest only that turning some spins would lower it. In a ferrimagnet the Curie–Weiss temperature describes only the susceptibility far above the transition, and says little about the transition itself.", "The response is on a k-mesh of 54 points, with a smearing of 0.05 eV.", "For Cr, Mn, Fe and Ni, r²SCAN's couplings are usually too strong (judging by Alaei et al., arXiv:2504.15764). Classical spins order too low, which partly hides that in the temperature.", "The remaining notes are on the crystal's structure and ground state.", "Started from a learned potential's guess instead, DFT relaxes the crystal into another form, with space group Cm and 10.69 Å³ per atom, which is 3 meV per atom lower.", "The magnetic order is undecided, since the lowest states are too close to rank with confidence."]}, "run_times": {"this_property": ["r²SCAN single point (40 atoms, 32 k-points, spin-polarised, light settings): 14 s on 16 vCPUs (AMD EPYC).", "r²SCAN single point with exchange couplings (40 atoms, 54 k-points, spin-polarised): 6.2 min on 16 vCPUs (Intel Xeon).", "UppASD, classical Heisenberg Monte Carlo temperature scan with the model's ground state (7 spins and 619 couplings per cell, supercells of some thousands of spins): 3.3 min on 2 vCPUs (AMD EPYC).", "Together these used 1.8 vCPU-hours."]}}